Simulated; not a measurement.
{"formula": "AlV3O6", "space_group": "C2", "property": "effective masses", "method": {"name": "r²SCAN+U without spin–orbit coupling or phonons, as the bare bands' conductivity masses, averaged over each edge's carriers at 300 K", "program": "The DFT code and BoltzTraP2 26.3.1"}, "notes": ["A carrier's mass is the harmonic mean over directions.", "The distance to the next band is the least at one k-point, among the states within 0.1 eV of the edge.", "A density-of-states mass is that of one band with both spins which would hold as many carriers.", "The moments are held in their order, which a real crystal may have lost at 300 K. Another order, even of nearly the same energy, can halve or double a heavy mass.", "Values are capped at 50 mₑ. A heavier mass is only rough, and the interpolation's noise can make it far too light.", "The calculated cell is nearly 3 copies of a smaller one. That folds the bands, so the next band can be the same one, brought from another wavevector.", "These masses can depend strongly on the U, and with the same U two codes differed by a quarter in one of our tests. Real carriers in such a crystal may hop as small polarons, which are left out.", "The remaining notes are on the crystal's structure and ground state.", "In our tests on oxides, the gap in r²SCAN with a U missed measured ones by 0.5 eV on average, and was about as often too wide as too narrow.", "r²SCAN+U can choose the wrong magnetic order, or give one to a crystal that really has none.", "With a U, an order of the d orbitals can distort a crystal far more than it really does."], "caution": "Some of these results are doubtful; see the notes after them.", "structure": {"cell": {"a": 10.132, "b": 5.845, "c": 14.361, "beta": 90.18}, "sites": [["Al", "4c", 0.0012, 0, 0.1281], ["Al", "4c", 0.1672, 0.4923, 0.4546], ["V", "2a", 0, 0.4973, 0], ["V", "2b", 0, 0.9888, 0.5], ["V", "4c", 0.0867, 0.2508, 0.667], ["V", "4c", 0.0886, 0.7361, 0.669], ["V", "4c", 0.1656, 0.5052, 0.8279], ["V", "4c", 0.1663, 0.9923, 0.3325], ["V", "4c", 0.2499, 0.2486, 0.9987], ["O", "4c", 0.0024, 0.995, 0.253], ["O", "4c", 0.0146, 0.4923, 0.7398], ["O", "4c", 0.0783, 0.7428, 0.4186], ["O", "4c", 0.08, 0.2369, 0.4182], ["O", "4c", 0.0828, 0.747, 0.9138], ["O", "4c", 0.0837, 0.2503, 0.9138], ["O", "4c", 0.1654, 0.9929, 0.5846], ["O", "4c", 0.1668, 0.4974, 0.063], ["O", "4c", 0.1674, 0.999, 0.0848], ["O", "4c", 0.1735, 0.4935, 0.5792], ["O", "4c", 0.2416, 0.2765, 0.7409], ["O", "4c", 0.2425, 0.724, 0.7434]], "relaxed_in": "r²SCAN+U (U = 1 eV on V)", "starting_structure": "a calculated one from the Materials Project"}, "values": {"electron_mass_mₑ": 13, "electron_masses_by_direction_mₑ": {"along b": 4.7, "along a": "over 50", "along c": "over 50"}, "electron_density_of_states_mass_mₑ": 6.1, "effective_density_of_conduction_states_at_300_K_per_cm3": 3.8e+20, "distance_to_the_next_conduction_band_of_its_spin_eV": 0.54, "distance_to_the_conduction_bottom_of_the_other_spin_eV": 0.79, "hole_mass_mₑ": "over 50", "hole_masses_by_direction_mₑ": {"along a": 42, "along b": "over 50", "along c": "over 50"}, "hole_density_of_states_mass_mₑ": 14, "effective_density_of_valence_states_at_300_K_per_cm3": 1.3e+21, "distance_to_the_next_valence_band_of_its_spin_eV": 0.27, "distance_to_the_valence_top_of_the_other_spin_eV": 0.33}, "ground_state": {"method": "r²SCAN+U", "program": "dft", "energy_above_hull_meV_per_atom": 76, "magnetic_order": "ferrimagnetic", "kind_of_order_is_decided_in_this_method": false}, "notes_on_the_results": {"notes": ["Electrons: 4.72 mₑ along b, 90 along a and 4200 along c, with a harmonic mean of 13.4. Their density-of-states mass, that of one band with both spins which would hold as many carriers as all their valleys do, is 6.13 mₑ. At the edge's own wavevector, the next band of its spin lies 0.66 eV higher. Among the states within 0.1 eV of the edge, that vertical distance falls to about 0.54 eV. The other spin's edge lies about 0.79 eV higher.", "Holes: 41.9 mₑ along a, 72 along b and 57000 along c, with a harmonic mean of 80. Their density-of-states mass, that of one band with both spins which would hold as many carriers as all their valleys do, is 14.0 mₑ. At the edge's own wavevector, the next band of its spin lies 0.51 eV lower. Among the states within 0.1 eV of the edge, that vertical distance falls to about 0.27 eV. The other spin's edge lies about 0.33 eV lower.", "The gap of these bands, 0.19 eV, is well under HSE06's, 1.38, but HSE06 can overstate the gaps of such compounds, so either may be the nearer.", "The real crystal may be a metal, without these band edges.", "The remaining notes are on the crystal's structure and ground state.", "The crystal's relaxation began in space group P-3m1 with 40 atoms in the primitive cell, and didn't keep that symmetry.", "The magnetic order is undecided, since the lowest states are too close to rank with confidence.", "The gap depends on the order: in r²SCAN+U and on the same k-points, another state, with a net moment of 1.0 μB per formula unit, has a gap that is 0.06 eV wider."], "on_the_method": {"known_error": "We have no test on magnets or on bands as narrow as its electrons' and holes', whose masses depend strongly on the functional and the U, and whose real carriers often hop as small polarons."}}, "run_times": {"this_property": ["r²SCAN+U single point with band energies, 5 runs (40 atoms, 128 k-points, spin-polarised): from 48 s (bands at 1 k-point) to 6.7 min (bands at 320 k-points) on 16 vCPUs (AMD EPYC), summing to 19 min.", "BoltzTraP2, band interpolation and Boltzmann transport (40 atoms, 8 bands, 176 irreducible k-points): 4 s on 4 vCPUs (AMD EPYC).", "Together these used 5.2 vCPU-hours."]}}